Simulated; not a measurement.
{"property": "core-level binding energies and their shifts (XPS)", "surface": "hydroxylated anatase TiO₂(001), with 4.7 terminal OH per nm²", "species": "EtOH (ethanol), adsorbed whole. Its O is bonded to 1 Ti of the surface.", "structure_from": "r²SCAN+rVV10 in our DFT code relaxed it, after a search with a learned potential. It's the lowest structure found in which the adsorbate stays whole, and its reactions, which may lead lower, weren't searched for. In that functional it lies at -0.87 eV from the clean slab and the free adsorbate.", "series": ["Core levels after adsorption of water and the alcohols, ROH, on hydroxylated anatase TiO₂(001), with 4.7 terminal OH per nm², changing the group R", "Core levels after adsorption of ethyl compounds, EtX, on hydroxylated anatase TiO₂(001), with 4.7 terminal OH per nm², changing the head group X", "Core levels after adsorption of EtOH on hydroxylated crystalline oxides, changing the oxide", "Core levels after adsorption of EtOH on anatase TiO₂(001), changing how the surface is ended"], "slab": "The slab was cut from the bulk crystal, with 4 trilayers, of which the lowest 2 are held. Split water has opened every third row of its Ti–O–Ti bridges, at places that were sought with the learned potential PET-MAD and ranked in r²SCAN+rVV10. Its back has the same ending, which is held too. Here its cell has 18 H, 79 O, 36 Ti and 2 C in all, on 1.28 nm², which makes 0.78 of the added species per nm². The spacing of the opened rows is this cell's, and the slab leaves out the real clean face's reconstruction. One OH in six gives no hydrogen bond.", "definition": "A binding energy is the energy that takes one electron out of that atom's core shell, with the other electrons relaxed and the nuclei held, as in the main line of an X-ray photoelectron spectrum (XPS). It counts from the clean face's vacuum level, with the substrate's own lines held where they are on the clean face, as spectra are aligned in practice. A measured spectrum counts from the sample's Fermi level, and so lies several eV lower, so it's the distances between the lines here, the substrate's included, that compare with one. A shift is this line less the other, so that a positive one is a higher binding energy. Its initial-state part is the change in the depth of the shell's Kohn–Sham level without a hole, and its final-state part is the rest, which is negative where the hole is better screened. Satellites, multiplets and vibrations are left out.", "method": "Plane-wave PAW DFT in VASP 6.6.1, in r²SCAN, HSE06 and PBEsol, all on that one structure, with a cutoff of 450 eV, real-space projectors, Gaussian smearing of 0.05 eV, a shifted 2×2 mesh, and the Coulomb kernel cut off across the vacuum. The PAW files are H, O, Ti_sv and C. Each energy is the difference of two self-consistent total energies, with and without the hole (ΔSCF). The hole is spherical and has no spin, and the rest of the core is frozen. The runs have no spin. The electron leaves the slab. Our own classical correction turns the thin slab, with a hole in every cell, into a thick solid with one hole. It treats the hole as a charge in a layered dielectric (after Komsa and Pasquarello, Phys. Rev. Lett. 110, 095505, 2013), whose permittivity is the slab's own answer to a field in r²SCAN. With a hole the bands' fillings are held, with few or no empty bands, so VASP's warnings of too few bands and of their order are expected. The energy is minimised until a step gains under 3 meV, or for at most 16 steps (twice, if those still gain over 30), in PBEsol from the ground state's orbitals, and then in each other functional from the last one's. That aims at the state which grows out of the ground state, though where the hole pulls an empty level down, electrons can drift into it. HSE06 took one point of that mesh, plus r²SCAN's change from there to the whole mesh. Charges are Bader's, from critic2, and count the hole's own. They're only a rough guide to a shift, since a hole makes its atom's basin swell, and the border between two atoms of one element moves easily. So a species' gain of Bader electrons overstates what the hole draws from the slab, most of all where its atom is bonded to the surface. A bond here is a distance within about 0.4 Å of the sum of two covalent radii.", "scale": "The calculation gives only differences, so each functional is made to match one measured line of each element, which no shift depends on: O 1s at 539.9 eV in H2O gas (as given by Ozaki et al., 2016); C 1s at 290.84 eV in CH4 gas (as given by Wang and Chong, 2025); Ti 2p3/2 at 453.8 eV from the Fermi level in titanium (as given by the X-Ray Data Booklet), with HSE06 made to match r²SCAN on TiCl4 gas instead. ", "known_errors": "Our lab check was on OH, water and small molecules on oxides, half of them on TiO₂. r²SCAN missed 14 measured shifts between two lines of one element in one sample by 0.30 eV on average, or 11% of their mean size (HSE06 by 0.31 eV and PBEsol by 0.29 eV), and by 1.1 at most, and had the right sign in 14 of the 14 of 0.2 eV or more. It missed 4 distances between lines of unlike elements by 0.34 eV on average, or 0.16% (HSE06 by 0.26 eV and PBEsol by 0.53 eV), and by 0.5 at most. That met our own marks. A transition metal's own line in a compound is less sure: r²SCAN missed 6 measured shifts of Ti, Cr, Fe and Co between gases by 0.45 eV on average, or 18% (HSE06 by 0.30 eV). The scale of Ti is set in a metallic crystal, and carries over to other materials less well. On such scales r²SCAN's binding energies of gases were off from measurements by -0.1 to +0.1 eV for Sn, -1.2 to -0.3 eV for Ti, -1.1 to -0.3 eV for Cr, +0.3 to +0.4 eV for Fe and +0.2 to +0.9 eV for Co (at most 0.3%), and no other element was tested. A distance between such a line and another element's has that error too, and shifts between like compounds should be surer. On the molecules by which we chose the PAW files, r²SCAN's shifts differed on average from those of all-electron PySCF, whose whole core relaxes, by 0.03 eV for O (2%; 8 molecules; 0.05 eV in the final-state part alone), 0.05 eV for C (1%; 10 molecules; 0.03 eV in the final-state part alone) and 0.09 eV for Ti (3%; 3 molecules; 0.10 eV in the final-state part alone). In tests on a few insulators and semiconductors, a line moved by 0.03 eV on average and 0.16 at most with the holes twice as far apart, at the same coverage (21 holes, in PBEsol); by 0.03 eV on average and 0.10 at most with a thicker slab (9 holes, in PBEsol); by 0.01 eV on average and 0.08 at most with a finer k-mesh (15 holes, in PBEsol); by 0.03 eV on average and 0.13 at most with a cutoff of 600 eV and exact projectors (9 holes, in r²SCAN). Between our thin slabs of one compound, the distance of the substrate's own lines from each other varies by up to about 0.4 eV (0.7 in SrTiO₃). No shift of a surface species from a free molecule was checked against measurements, and such a one also has the error of the face's vacuum level. The lines are for this coverage, and include the field of the species in the other cells. In three PBEsol tests outside metals, a quarter of the coverage moved a line by 0.14 to 0.37 eV, or 14 to 27% of the species' change to the vacuum level. A line also depends on its structure: bonds 0.02 Å shorter moved one molecule's Hf 4f by 0.22 eV.", "substrate": {"about": "Its own lines are of a hole on one atom near the clean slab's middle, which is only 5 Å under its outermost atoms, moved by their initial-state shifts to the mean of that element's atoms there.", "binding_energy_eV": {"Ti 2p3/2": {"r²SCAN": 463.5, "HSE06": 463.84, "PBEsol": 463.03}, "O 1s": {"r²SCAN": 535.65, "HSE06": 535.76, "PBEsol": 535.69}}, "standard_deviation_of_those_atoms'_levels_in_r²SCAN_eV": {"Ti": 0.06, "O": 0.12}, "electronic_permittivity_in_the_slab's_middle_in_r²SCAN": 5.7, "change_of_the_vacuum_level_from_the_clean_face's_in_r²SCAN_eV": -0.64}, "lines": [{"line": "O 1s", "atom": "O1", "which_is": "O in EtOH, bonded to H and C, and to Ti of the surface", "atoms_like_it_with_itself": 1, "bond_lengths_ang": {"H": [0.96], "C": [1.45], "surface Ti": [2.16]}, "height_over_the_clean_face's_outermost_heavy_atom_ang": 0.6, "binding_energy_eV": {"r²SCAN": 539.21, "HSE06": 539.27, "PBEsol": 539.17}, "shifts": [{"from": "the substrate's own line", "eV": {"r²SCAN": 3.56, "HSE06": 3.51, "PBEsol": 3.49}, "initial-state_part_in_r²SCAN_eV": 1.5, "final-state_part_in_r²SCAN_eV": 2.06}, {"from": "free EtOH's O bonded to H and C", "eV": {"r²SCAN": 0.44, "HSE06": 0.51, "PBEsol": 0.34}, "initial-state_part_in_r²SCAN_eV": 2.38, "final-state_part_in_r²SCAN_eV": -1.94}], "in_r²SCAN": {"bader_charge_without_and_with_the_hole_e": [-1.25, -0.79], "species'_gain_of_bader_electrons_with_the_hole": 0.16, "correction_for_the_hole's_images_already_included_eV": 2.7}}, {"line": "C 1s", "atom": "C2", "which_is": "C in EtOH, bonded to 2 H, O and C", "atoms_like_it_with_itself": 1, "bond_lengths_ang": {"H": [1.09, 1.09], "O": [1.45], "C": [1.51]}, "height_over_the_clean_face's_outermost_heavy_atom_ang": 1.6, "binding_energy_eV": {"r²SCAN": 292.3, "HSE06": 292.41, "PBEsol": 292.22}, "shifts": [{"from": "free EtOH's C bonded to 2 H, O and C", "eV": {"r²SCAN": -0.04, "HSE06": 0.03, "PBEsol": -0.13}, "initial-state_part_in_r²SCAN_eV": 1.28, "final-state_part_in_r²SCAN_eV": -1.32}], "in_r²SCAN": {"bader_charge_without_and_with_the_hole_e": [0.44, -0.58], "species'_gain_of_bader_electrons_with_the_hole": 0.13, "correction_for_the_hole's_images_already_included_eV": 2.85}}, {"line": "C 1s", "atom": "C3", "which_is": "C in EtOH, bonded to 3 H and C", "atoms_like_it_with_itself": 1, "bond_lengths_ang": {"H": [1.09, 1.09, 1.09], "C": [1.51]}, "height_over_the_clean_face's_outermost_heavy_atom_ang": 1.8, "binding_energy_eV": {"r²SCAN": 290.48, "HSE06": 290.53, "PBEsol": 290.43}, "shifts": [{"from": "free EtOH's C bonded to 3 H and C", "eV": {"r²SCAN": -0.25, "HSE06": -0.22, "PBEsol": -0.34}, "initial-state_part_in_r²SCAN_eV": 1.0, "final-state_part_in_r²SCAN_eV": -1.25}], "in_r²SCAN": {"bader_charge_without_and_with_the_hole_e": [0.07, -1.1], "species'_gain_of_bader_electrons_with_the_hole": 0.09, "correction_for_the_hole's_images_already_included_eV": 2.9}}, {"line": "Ti 2p3/2", "atom": "Ti4", "which_is": "surface Ti bonded to 5 O, and to O of the species", "atoms_like_it_with_itself": 1, "bond_lengths_ang": {"O": [1.82, 1.89, 1.92, 1.92, 1.99], "species O": [2.16]}, "height_over_the_clean_face's_outermost_heavy_atom_ang": -1.6, "binding_energy_eV": {"r²SCAN": 463.55, "HSE06": 463.86, "PBEsol": 463.09}, "shifts": [{"from": "the substrate's own line", "eV": {"r²SCAN": 0.05, "HSE06": 0.02, "PBEsol": 0.06}, "initial-state_part_in_r²SCAN_eV": -0.14, "final-state_part_in_r²SCAN_eV": 0.19}], "in_r²SCAN": {"bader_charge_without_and_with_the_hole_e": [2.34, 2.14], "correction_for_the_hole's_images_already_included_eV": 2.33}}], "agreement_of_the_functionals": {"shifts_whose_sign_they_agree_on": 3, "shifts_whose_sign_they_disagree_on": 0, "other_shifts_within_0.1_eV_of_zero_in_one_or_more": 2, "their_mean_span": "0.11 eV, or 13% of the shifts' mean size"}, "clean_face's_top_atoms'_binding_energies_in_r²SCAN_eV": ["O bonded to H and Ti, 0.1 Å deep: 536.17", "O bonded to H and Ti, 0.1 Å deep: 536.97", "Ti bonded to 5 O, 1.7 Å deep: 463.21", "O bonded to 2 Ti, 0.9 Å deep: 535.73", "O bonded to 3 Ti, 1.9 Å deep: 535.79", "O bonded to 3 Ti, 3.5 Å deep: 535.63"], "structure": {"about": "In Å, with z along the outward normal. The atoms with lines are numbered, and the rest of the species and the slab's nearest atoms follow.", "cell_ang": [[11.325, 0.0, 0.0], [0.0, 11.325, 0.0], [0.0, 0.0, 24.0]], "atoms": ["O1 0.00 0.00 0.00", "C2 0.20 -0.98 1.05", "C3 1.66 -1.31 1.22", "Ti4 -0.05 -0.13 -2.16", "H 2.25 -0.43 1.49", "H 2.07 -1.72 0.29", "H 1.78 -2.06 2.00", "H -0.37 -1.85 0.74", "H -0.24 -0.57 1.96", "H 0.23 0.89 0.29", "O -0.11 -1.88 -1.65", "O -0.04 1.71 -1.74", "O -1.91 -0.08 -2.61", "O 1.83 -0.14 -2.59", "O -0.04 -0.13 -4.14", "O 3.78 -1.76 -1.53", "H 2.42 -4.56 -0.49", "Ti -1.89 -0.11 -4.57", "Ti 1.81 -0.10 -4.56", "O 0.30 -4.51 -0.65", "O 3.38 -4.53 -0.69", "Ti -0.02 -3.57 -2.15", "Ti 3.75 -3.44 -2.14", "O 1.87 -3.57 -2.64", "Ti 3.73 -0.09 -2.28", "Ti -0.03 3.38 -2.16", "O -0.23 4.31 -0.54"]}, "run_times": ["the ground state of a slab in VASP, in PBEsol and then r²SCAN, with its answer to a field (135 atoms): 2,068 s on 16 vCPUs (AMD EPYC).", "the ground state of a slab in VASP, in PBEsol and then r²SCAN and then HSE06 (135 atoms): 2,342 s on 16 vCPUs (Intel Xeon).", "a core hole of a slab in VASP, in PBEsol and then r²SCAN, 4 runs (135 atoms): 805 to 1,274 s each on 16 vCPUs (AMD EPYC).", "a core hole of a slab in VASP, in PBEsol and then r²SCAN and then HSE06, 4 runs (135 atoms): 2,133 to 3,178 s each on 16 vCPUs (AMD EPYC, Intel Xeon)."]}